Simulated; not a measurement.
{"formula": "CoSn(SO4)2", "space_group": "P-1", "property": "lattice thermal conductivity", "of": {"temperature_K": 300}, "method": {"name": "harmonic phonons by finite displacements in r²SCAN+U", "program": "Our DFT code for the forces and phonopy 4.13 for the interpolation, with our own scripts for the force constants and sums", "known_error": "In our tests of r²SCAN, 11 of 136 crystals with a measured structure had an imaginary mode, and in 7 crystals whose lowest mode was at 20i to 73i cm⁻¹, VASP's lay within 9 cm⁻¹ of it."}, "notes": ["Wavevectors q are in the reciprocal axes of the conventional cell.", "The values leave out spin–orbit coupling.", "The remaining notes are on the crystal's structure and ground state.", "The crystal's structure is within 0.1 Å of space group C2/m.", "In our tests on oxides, the gap in r²SCAN with a U missed measured ones by 0.5 eV on average, and was about as often too wide as too narrow.", "r²SCAN+U can choose the wrong magnetic order, or give one to a crystal that really has none.", "With a U, an order of the d orbitals can distort a crystal far more than it really does."], "caution": "Some of these results are doubtful; see the notes after them.", "values": {"conductivity_W_per_m_K": null}, "structure": {"cell": {"a": 4.807, "b": 4.83, "c": 7.403, "alpha": 87.06, "beta": 86.69, "gamma": 65.9}, "sites": [["Co", "1a", 0, 0, 0], ["Sn", "1b", 0, 0, 0.5], ["S", "2i", 0.3674, 0.3687, 0.7787], ["O", "2i", 0.237, 0.7078, 0.7876], ["O", "2i", 0.2472, 0.2459, 0.9327], ["O", "2i", 0.2934, 0.7509, 0.2123], ["O", "2i", 0.2984, 0.2942, 0.6001]], "relaxed_in": "r²SCAN+U (U = 2.3 eV on Co)", "starting_structure": "a calculated one from the Alexandria database"}, "ground_state": {"method": "r²SCAN+U", "program": "our DFT code", "energy_above_hull_meV_per_atom": 49, "magnetic_order": "antiferromagnetic"}, "notes_on_the_results": {"notes": ["No conductivity was calculated, since the Boltzmann equation needs every phonon to be real.", "There are imaginary modes at 8 of the 8 wavevectors that were calculated. The lowest calculated mode is 74i cm⁻¹ at q = (1/2, 0, 0). It has 63% of its kinetic energy on Sn and 31% on O. Sn moves furthest. So the crystal would distort at 0 K, unless zero-point motion prevents it. Heat can make such a structure stable, which harmonic phonons can't show.", "Its d or f orbitals are ordered, and how its modes split depends on which of their states the search found.", "The remaining notes are on the crystal's structure and ground state.", "The crystal's relaxation began in space group C2/m with 12 atoms in the primitive cell, and didn't keep that symmetry."]}, "run_times": {"this_property": ["Our DFT code, r²SCAN+U single point, 178 runs (spin-polarised): from 14 s (24 atoms, 48 k-points) to 84 s (48 atoms, 24 k-points) on 16 vCPUs, summing to 1.9 h.", "Our DFT code, PBEsol+U single point, 2 runs (24 atoms, 45 k-points, spin-polarised): 10 s each on 16 vCPUs.", "Our DFT code, PBEsol+U single point, 2 runs (24 atoms, 16 k-points, spin-polarised, light settings): 14 to 16 s each on 4 vCPUs (AMD EPYC).", "Our DFT code, PBEsol+U search for the lowest filling of the orbitals, 2 runs (24 atoms, 12 k-points, spin-polarised, light settings): 13 s to 2.2 min each on 4 vCPUs (AMD EPYC).", "Our DFT code, PBEsol+U relaxation, 2 runs (24 atoms, spin-polarised): 22 s (128 k-points, 2 steps) and 27 s (45 k-points, 8 steps) on 16 vCPUs (AMD EPYC).", "Our DFT code, PBEsol+U single point with band energies, 2 runs (24 atoms, 128 k-points, spin-polarised): 20 s (bands at 30 k-points) and 38 s (bands at 146 k-points) on 16 vCPUs (AMD EPYC).", "Our DFT code, PBEsol+U DFPT permittivity and Born charges with their ground state (24 atoms, 54 k-points, further k-points of its own for the field's response, spin-polarised): 1.8 min on 16 vCPUs (AMD EPYC).", "phonopy, phonon spectrum and thermal properties from given force constants (12 atoms): 6 s on 4 vCPUs (AMD EPYC).", "phonopy, phonon density of states from given force constants (12 atoms): 3 s on 4 vCPUs (AMD EPYC).", "Together these used 32 vCPU-hours."]}}